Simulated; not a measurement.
{"film": "amorphous In–Ga oxide (In:Ga = 2:1)", "defect": "one added H", "method": "Plane-wave PAW DFT in VASP 6.6.1, with the potentials In_d, Ga_d_GW, Zn, O and H, at 450 eV, in a periodic amorphous cell of about 72 metal atoms, made self-consistent at the one k-point (¼, ¼, ¼). Each run begins with a rough one in PBEsol, which in a charged cell gives a BRMIX warning, as it starts from neutral atoms. Every run is a single point at a structure that r²SCAN relaxed in our DFT code, in a cell that a learned potential had quenched. A defect's structure is a minimum from a search about one site. It needn't be the lowest there, nor its charge the stable one. The cell has one defect for about 100 O, and a uniform background cancels any charge. Its O are matched to the perfect film's by the least movement, which also names any vacant site, and a distance from the defect is from the nearest of that site and its H. r²SCAN and LAK are meta-GGAs, and HSE06 is a screened hybrid. A quadrupole coupling, as NMR sees it, is C_Q = eQV_zz/h, where V_zz is the largest principal value in size of the electric field gradient at the nucleus, with the atoms at rest and no spin. η is that tensor's asymmetry, from 0 to 1, and near 1 the sign of C_Q means little. Q is 2.85783 for ²H, −25.58 for ¹⁷O, 772 for ¹¹⁵In, 107 for ⁷¹Ga and 122 for ⁶⁷Zn, in mb (Pyykkö, Mol. Phys. 116, 1328, 2018), the last good to 8%. The cores are frozen, so their polarisation is left out. The atoms described are any H, any hydroxyl's O, the nearest metal to any H on metal and, where electrons are trapped, the nearby metal or pair of metals whose spheres gain most s electrons in r²SCAN. Beside an H, those must also match the metals that hold the electrons in our DFT code. If that leaves no O or no metal, the most changed one is added, which is that within 4 Å whose 1s level the defect moves most, up or down. In, Ga and Zn count as bonded to O within 2.65, 2.35 and 2.5 Å, and to H within 2.45, 2.2 and 2.25, and H to O within 1.3.", "film's_making": "The film is modelled by 8 cubic, periodic and stoichiometric cells of 180 atoms, with no surface and no hydrogen of their own. A learned potential cooled each from a melt, at 10 K/ps from 1,900 to 700 K, at no pressure. r²SCAN relaxed the cells to zero pressure, though a cube keeps a shear stress of about 1 GPa, and aged them: it put a vacancy (neutral, and +2) or a proton at each O, or a hydride beside each metal atom, relaxed, undid that and relaxed again, and kept any form that was over 0.04 eV lower with no O–O or metal–metal bond. A wider search can still find lower ones. A sputtered or ALD film isn't made so, and its structure may differ.", "known_errors": "Against PySCF's r²SCAN with all electrons in 11 small molecules, the gradients at In, Ga and Zn were on average 10 to 12% too small with the usual potentials, and 2 to 4% with semicore ones, which free the next s and p shells. With either they were about 4% too small at O, and 3% too large at H. In four cells of amorphous InGaZnO₄, semicore potentials raised In's by 10%, Ga's by 9% and Zn's by 4%. No value here is corrected for that. In five defects' cells with the usual potentials, a cutoff of 600 eV or four k-points moved an element's in r²SCAN by under 1% on average. No larger cell was tried, and no second code has repeated a film.", "lab_check": "Against seven measured couplings of Zn, Ga and O in crystalline oxides and hydroxides, r²SCAN's median miss was 20%, which misses our bar of 15%, LAK's 20% and HSE06's 18%. r²SCAN's were 20 to 26% too small at three Ga, 43% at the one Zn, and up to 17% too large at three O. With semicore potentials, which we tried afterwards, its median miss was 18%. We found none at In or H, or in a film.", "series": "Quadrupole couplings: added H atoms in amorphous In–Ga oxide (In:Ga = 2:1)", "cell": {"name": "cell 5, site 170", "atoms_with_no_defect": "In48 Ga24 O108", "side_Å": 13.2, "film's_density_g/cm³": 6.44}, "charge": "+1", "hydrogen_is": "a hydroxyl", "atoms_within_4_Å_of_the_defect_or_described_below,_by_their_numbers_in_this_cell,_xyz_in_Å": "H 180: 0.00 0.00 0.00; O 119: 0.59 -0.42 -0.68; O 95: -0.40 0.80 1.49; Ga 70: 2.14 0.61 -0.19; O 178: -2.22 0.40 -0.86; Ga 50: 0.49 -2.41 0.16; O 109: 0.64 -1.70 1.85; In 3: -1.14 -1.06 -2.16; O 151: -1.25 -2.39 -0.55; In 38: -2.47 0.34 1.21; Ga 68: 0.83 -0.05 2.72; O 163: 1.58 2.32 -0.54; O 170: 2.40 0.36 1.67; In 21: 0.07 2.78 0.98; O 139: 1.84 -2.86 -1.10; O 153: -2.60 -1.50 2.17; O 91: 3.59 -0.08 -1.07; In 44: -2.60 2.33 -1.60; O 83: -1.16 3.68 -0.48", "about_this_form": ["A wider search in r²SCAN has since found a lower form at this site and charge."], "nuclei": [{"nucleus": "²H of atom 180", "is": "a hydroxyl's H", "neighbours_(and_how_many_O_each_metal_has)": "nearest O at 0.994 and 1.74 Å; its O has Ga at 1.92 Å (4 O), Ga at 2.17 Å (5 O), In at 2.37 Å (6 O)", "C_Q_MHz": {"r²SCAN": 0.209, "LAK": 0.206, "HSE06": 0.21}, "η": {"r²SCAN": 0.1, "LAK": 0.11, "HSE06": 0.1}}, {"nucleus": "¹⁷O of atom 119", "is": "a hydroxyl's O", "neighbours_(and_how_many_O_each_metal_has)": "Ga at 1.92 Å (4 O), Ga at 2.17 Å (5 O), In at 2.37 Å (6 O); H at 0.994 Å", "from_the_defect_Å": 0.99, "in_the_perfect_film": "Ga at 1.82 Å (4 O), Ga at 1.94 Å (5 O), In at 2.16 Å (6 O)", "moved_from_there_Å": 0.24, "in_the_perfect_film_in_r²SCAN": {"C_Q_MHz": 5.57, "η": 0.78}, "C_Q_MHz": {"r²SCAN": 4.56, "LAK": 4.54, "HSE06": 4.67}, "η": {"r²SCAN": 0.73, "LAK": 0.89, "HSE06": 0.68}}, {"nucleus": "⁷¹Ga of atom 70", "is": "the most changed metal within 4 Å", "neighbours": "O at 1.83, 1.83, 1.90 and 1.92 Å; nearest metal In at 3.22 Å", "from_the_defect_Å": 2.23, "in_the_perfect_film": "O at 1.82, 1.85, 1.87 and 1.94 Å; nearest metal Ga at 3.16 Å", "moved_from_there_Å": 0.24, "in_the_perfect_film_in_r²SCAN": {"C_Q_MHz": 14.0, "η": 0.38}, "C_Q_MHz": {"r²SCAN": -16.2, "LAK": -16.4, "HSE06": -17.0}, "η": {"r²SCAN": 0.76, "LAK": 0.77, "HSE06": 0.75}}], "other_atoms_within_4_Å": {"columns": "the atom (and its neighbours), its distance from the defect in Å, C_Q in MHz in the perfect film in r²SCAN, the same here in r²SCAN, LAK and HSE06, and η here in r²SCAN", "rows": ["O 95 (In2Ga, was In3Ga) 1.74 4.54 4.00 3.81 4.15 0.06", "O 178 (In4) 2.41 2.54 2.61 2.45 2.71 0.43", "Ga 50 (5 O) 2.47 14.9 20.4 20.8 21.2 0.48", "O 109 (InGa2) 2.60 -4.17 -4.28 -4.09 -4.41 0.89", "In 3 (6 O) 2.66 -153 219 217 230 0.85", "O 151 (In2Ga) 2.76 4.21 4.46 4.16 4.71 0.29", "In 38 (5 O) 2.77 -194 -199 -198 -212 0.98", "Ga 68 (5 O) 2.84 -16.4 -24.3 -24.5 -25.1 0.35", "O 163 (In2Ga) 2.86 3.33 3.50 3.35 3.58 0.78", "O 170 (InGa2) 2.95 6.20 6.25 5.90 6.45 0.18", "In 21 (5 O) 2.95 -149 -131 -130 -139 0.38", "O 139 (In3Ga) 3.58 -3.14 -3.67 -3.57 -3.76 0.50", "O 153 (In4) 3.70 1.69 2.09 1.91 2.20 0.81", "O 91 (In2Ga) 3.75 4.45 5.11 4.82 5.33 0.50", "In 44 (6 O) 3.84 172 192 193 202 0.79", "O 83 (In3Ga) 3.89 -3.59 -3.59 -3.51 -3.63 0.64"]}, "run_times": ["r²SCAN ground state, with core levels and field gradients, in VASP, 2 runs (180 to 181 atoms): 571 to 672 s each on 16 vCPUs (AMD EPYC, Intel Xeon).", "LAK ground state, with core levels and field gradients, in VASP (181 atoms): 882 s on 16 vCPUs (Intel Xeon).", "HSE06 ground state, with core levels and field gradients, in VASP (181 atoms): 3,576 s on 16 vCPUs (AMD EPYC)."]}